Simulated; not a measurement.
{"title": "A matched pair for the selective deposition of Ru: Ru(EtCp)(NC₄H₄), with Hacac as the inhibitor, on TiN(100) and on SiO₂", "precursor": "Ru(EtCp)(NC₄H₄) [(ethylcyclopentadienyl)(pyrrolyl)ruthenium]", "inhibitor": "Hacac [acetylacetone (enol)]", "co-reactant": "H₂ [hydrogen]", "series": ["Selective deposition: each precursor, after Hacac [acetylacetone (enol)], on two surfaces. The first is bare TiN(100), and the second is amorphous SiO₂ with 4.1 OH per nm²", "Selective deposition: Ru(EtCp)(NC₄H₄) [(ethylcyclopentadienyl)(pyrrolyl)ruthenium], after each inhibitor, on two surfaces. The first is bare TiN(100), and the second is amorphous SiO₂ with 4.1 OH per nm²"], "method": "Plane-wave PAW DFT, on periodic slabs. Learned potentials quenched any glass and proposed the poses and paths, and r²SCAN+rVV10 refined the lowest, so it gives the structures, bond lengths and charges. The other functionals' energies are single points on those structures, with hybrids only where the slab has a gap. A lower pose or path may exist, and only a few sorts of first reaction were searched. On a layer those were up to three sorts at what is left of the surface, and one attack on the inhibitor.", "known_errors": "Such calculations failed our test of whether they predict a measured selectivity. A kinetic rule, which we fixed beforehand, turned their energies into a call of growth on one surface, on the other, or with no selectivity. It was right for 22 of 50 published cases (44%), where always saying “no selectivity” is right for 25. Of the 25 selective cases it got 6 and had 3 backwards, and it called 9 of the other 25 selective. Where all the functionals agreed it was right for 19 of 38. On 24 further cases it got 11, as does that same guess. This tests the slabs, the energies and that rule together, and says nothing of any one energy's accuracy. The simpler comparisons of rates that are given here weren't tested themselves, and neither they nor the methods' agreement should be read as a forecast of whether or where a film grows. Each surface is one small, ideal patch, which is taken to stay as it is. A rate is that of the most reactive site that was found, however scarce, so a face with few such sites can seem as reactive as one with many. Steps, grain boundaries, dirt, later reactions, the precursor's decomposition in the gas and the growth of nuclei are left out, so a ratio of first steps' rates isn't a film's selectivity. This method's transition states missed our check against measurements: r²SCAN+rVV10 put 18 of 19, mostly of small molecules on silicon and metals, lower against the gas than experiments do, and was off by 0.38 eV on average (76% of their mean size, or 3.7 decades in a rate at 250 °C), and rev-vdW-DF2 by 0.30 eV (59%). A second check judged r²SCAN+rVV10's mean errors by pass marks that we fixed beforehand. Its measurements are mostly of small molecules, and its desorptions mostly of weakly bound ones, near 200 K. The 55 free-energy barriers to desorption from metals were 22% off, mostly too high, which passes, but is no better than guessing one value for all (rev-vdW-DF2 was 30% off, mostly too low, and misses). Without Au and Ag r²SCAN+rVV10's error is 32%, which would miss. The 31 on bare oxides and graphite were 18% off, which passes (rev-vdW-DF2 was 29% off, and misses). The 20 prefactors of desorption were 1.5 decades off, mostly too high, which only just passes, but is no better than guessing one value for all. The 16 free-energy barriers to a first reaction on metals were 26% off, mostly too low, which misses (rev-vdW-DF2 was 26% off, mostly too low, and misses). The 14 free-energy barriers to a layer's decomposition on metals were 51% off, mostly too high, which misses, and is no better than guessing one value for all (rev-vdW-DF2 was 50% off, and misses). The worst was four times too high, in a perfect layer that left its fragments no free site, and 3 more layers gave no value. The 10 chances that a precursor reacts at a collision were 4.2 decades off, too high in 8, which misses, and is no better than guessing one value for all (rev-vdW-DF2 was 4.0 decades off, too high in 8, and misses). About half of those references are our estimates from the dose that saturates a face, whereas the calculation is for its best site. The 12 chances that H₂ or CH₄ reacts at a collision with a metal were 1.6 decades off, too high in 12, which passes (rev-vdW-DF2 was 1.0 decades off, too high in 10, and passes). The 43 full layers' densities were 27% off, which misses. On metals the outcome was right for 42 of 43 molecules that react on heating, and 18 of 27 that leave whole, which misses. Another 5 of its slowest cases hadn't ended. No rate was checked for a precursor of Mo, Ru or Hf, on a native oxide, or for any precursor on a layer. The SiO₂ slab isn't in its lowest form. The values here count from the slab as it was prepared, unless they say otherwise.", "definitions": "Energies are electronic ones, in eV, with no zero-point term. A binding energy, a top and a reaction energy count from the surface and the molecule apart, and are negative where they lie lower. A reaction's top is its highest saddle, or what stands in for one, and its products may lie higher still. Its barrier is that top above the whole molecule's bound state, as it's given. No barrier was searched between that state and the gas or a path's start, so the desorption barrier is taken as the binding's size. A reaction's values are those of the site where its path was followed, and its product may lie lower at another. A table of the fastest reaction's rates takes each method's own fastest at each temperature. But on a layer each reaction's way in from the gas was followed too, and gives the top where it's the harder step. A layer's loss counts from the intact layer, with any co-reactant apart. It's that of one of the better-held molecules, so a weaker one may go sooner, and the last ones later. A method that has no value for it is given r²SCAN+rVV10's in the fates. Those and the uptakes are a freshly dosed layer's, before any co-reactant. A star marks what is bound to the surface, and ·H a molecule or ligand that has taken up a hydrogen.", "rates": {"about": "Rates are by transition-state theory, from each named method's energies on r²SCAN+rVV10's structures, with a value for each temperature. The spread is the range of the methods' logarithms. rev-vdW-DF2 and optB88-vdW are close kin, so their agreement shows little. Gases are ideal, with their translation, rigid rotation, symmetry number and spin. Calculated vibrations are r²SCAN+rVV10's harmonic ones, of the whole molecule and of the surface's light atoms that it engages. A small imaginary one counts as real, and any under 50 cm⁻¹ is raised to that. Estimated vibrations come from a rule of ours, which turns a gas's rigid motions into soft vibrations and is fitted to calculated ones, so their prefactors are only typical ones. On 919 calculated states, most of them outside that fit, it misses the free energy's thermal part by 12% on average (about 13-fold in a rate at 280 °C), and by far more with bulky ligands, so it's shifted to match a like calculated state where there is one. For a bulky precursor that is bonded or reacting on an insulator's layer, that shift instead comes from fits of ours to how tightly its structure is held, made on about 4,000 calculated states. With each face left out in turn, they miss those states' thermal part by 5% on average (about threefold in a rate at 250 °C). They're less sure in the most crowded states, and at a top that is no saddle. On a conductor's layer the same fits are used, and are less sure, since they were made on insulators. They're corrected there by half of their mean miss on the clean face, for that precursor or else for others. Every site is taken to cover 0.2 nm², to match the calculated one, to ignore its neighbours and to trap each molecule that strikes it while it's empty. Desorption follows from that by detailed balance. “At once” marks a constant over kT/h, about 10¹³ s⁻¹, where this theory fails and no spread is given. A reaction's rate is how fast an unreacted site is converted for good, if that were its only reaction. A product can fall back until its by-product leaves, or until a further step uses it up, which is assumed to take a second. Only the time that a site spends unreacted is counted, unless a reaction's note says otherwise, so a rate can exceed that step's. A layer's group that leaves as a molecule counts as lost only once it's in the gas. An H atom that splits off an arriving molecule on a metal is assumed not to return. The rate includes the wait for a molecule, so it can't exceed the collisions, and methods that all reach that limit may still differ on the barrier. Tunnelling, other conformers and a weakly bound molecule's free gliding are left out, so the spread isn't the whole error. These are single steps on an ideal face, and not rates of growth.", "celsius": [150, 250, 350], "pressures_Pa": {"precursor": 10, "inhibitor": 100, "co-reactant": 100}}, "surfaces": {"TiN(100)": {"is": "bare TiN(100)", "work_function_eV": {"r²SCAN+rVV10": 2.79}}, "SiO₂": {"is": "amorphous SiO₂ with 4.1 OH per nm²", "note": "This is one patch of 1.5 nm² of one glass, whose sites differ from each other and from other patches'. It has strained small rings, and hollows about 5 Å deep.", "slab's_band_edges_from_the_vacuum_eV": {"r²SCAN+rVV10": {"highest_filled": -8.15, "lowest_empty": -1.93}, "HSE06-D3(BJ)": {"highest_filled": -9.09, "lowest_empty": -1.75}}}}, "precursor_on_the_clean_surfaces": {"TiN(100)": {"doubts": ["Some of these results are doubtful; see the notes after them."], "whole_molecule": {"held_by": "1 bond between its N and the face's Ti", "shortest_distances_Å": {"its N to the face's Ti": 2.24}, "bader_charge_of_the_bound_molecule_e": -0.11, "binding_energy_eV": {"r²SCAN+rVV10": -1.65, "rev-vdW-DF2": -1.42, "optB88-vdW": -1.66, "spread": "0.24 eV (15%)"}, "vibrations": "calculated", "desorption": {"log10_prefactor_per_second_at_250_C": 18.3, "log10_rate_constant_per_second": {"r²SCAN+rVV10": [-0.3, 3.2, 5.6], "rev-vdW-DF2": [2.3, 7.4], "optB88-vdW": [-0.5, 3.1, 5.5]}}}, "fastest_reaction_by_r²SCAN+rVV10_at_250_C": {"equation": "Ru(EtCp)(NC₄H₄) → Ru(EtCp)* + NC₄H₄*", "doubts": ["Its top is the highest structure on the lowest way through all that DFT's search calculated, and may be no true saddle.", "Some of these results are doubtful; see the notes after them."], "sort": "scission of its Ru–NC₄H₄ bond", "lengths_at_its_top_Å": {"Ru–N, parting": 2.97, "Ru–C, parting": 3.17}, "bader_charge_of_the_gas's_atoms_at_its_end_e": -0.99, "reaction_energy_eV": {"r²SCAN+rVV10": -2.56, "rev-vdW-DF2": -2.2, "optB88-vdW": -2.53, "spread": "0.36 eV (14%)"}, "vibrations": "calculated and estimated", "log10_prefactor_per_second_at_250_C": 13.2, "notes_on_the_results": {"doubts": ["An approximate top stands in for its transition state, so its rate is rough.", "A stretch of that way, between two like minima, has no located saddle, and a higher one may lie there.", "Its reaction energy is that of a lower form of the product, to which no way was calculated."]}}, "other_reactions": [{"equation": "Ru(EtCp)(NC₄H₄) → C₁₁H₁₂NRu* + H*, by C–H scission, with the H going to the face's N", "doubts": ["Some of these results are doubtful; see the notes after them."], "r²SCAN+rVV10": {"reaction_energy_eV": -0.91}, "notes_on_the_results": {"doubts": ["At 250 °C its product mostly falls back.", "On its path the molecule comes near its periodic image, so the values include that contact."]}}, {"equation": "Ru(EtCp)(NC₄H₄) → C₁₁H₁₂NRu* + H*, by C–H scission, on the face's metal atoms", "doubts": ["Some of these results are doubtful; see the notes after them."], "r²SCAN+rVV10": {"reaction_energy_eV": -1.63}, "notes_on_the_results": {"doubts": ["Its path passes through a minimum at -2.63 eV in r²SCAN+rVV10, and its rate includes the wait there, with another state's vibrations standing in for that minimum's."]}}, {"equation": "Ru(EtCp)(NC₄H₄) → Ru(NC₄H₄)* + EtCp*", "doubts": ["Some of these results are doubtful; see the notes after them."], "r²SCAN+rVV10": {"reaction_energy_eV": -1.71}, "notes_on_the_results": {"doubts": ["Its path passes through a minimum at -2.60 eV in r²SCAN+rVV10, and its rate includes the wait there, with another state's vibrations standing in for that minimum's.", "On its path the molecule comes near its periodic image, so the values include that contact."]}}], "notes_on_the_results": {"doubts": ["The lowest pose, at -2.58 eV in r²SCAN+rVV10, has one of the molecule's own bonds open. It isn't taken as the bound molecule, as a reaction's path opens such a bond on its way. That can be easy, and a molecule that settles in that pose is held more firmly, and may face higher barriers, than is given."]}}, "SiO₂": {"whole_molecule": {"held_by": "2 hydrogen bonds between its N and the face's H", "shortest_distances_Å": {"its N to the face's H": 1.61}, "bader_charge_of_the_bound_molecule_e": 0.1, "binding_energy_eV": {"r²SCAN+rVV10": -1.49, "rev-vdW-DF2": -1.44, "optB88-vdW": -1.76, "HSE06-D3(BJ)": -1.63, "ωB97M-V": -1.49, "spread": "0.32 eV (21%)"}, "vibrations": "calculated", "desorption": {"log10_prefactor_per_second_at_250_C": 18.8, "log10_rate_constant_per_second": {"r²SCAN+rVV10": [2.0, 5.2, 7.4], "rev-vdW-DF2": [2.6, 5.7, 7.8], "optB88-vdW": [-1.1, 2.7], "HSE06-D3(BJ)": [0.4, 3.9, 6.3], "ωB97M-V": [2.0, 7.4]}}}, "fastest_reaction_by_r²SCAN+rVV10_at_250_C": {"equation": "O–H* + Ru(EtCp)(NC₄H₄) → O–Ru(EtCp)* + pyrrole", "doubts": ["Its rate, and any one energy for its whole equation, let the by-product leave as the product takes its settled form, which has more bonds to the face. No barrier to that was searched for, so the rate is an upper limit."], "sort": "exchange of its NC₄H₄ with the face's O–H", "lengths_at_its_top_Å": {"O–H, parting": 1.65, "H–N, forming": 1.05, "Ru–O, forming": 2.64}, "reaction_energy_with_the_by_product_in_the_gas_eV": {"r²SCAN+rVV10": 0.42, "rev-vdW-DF2": 0.45, "optB88-vdW": 0.11, "HSE06-D3(BJ)": 0.37, "ωB97M-V": 0.42, "spread": "0.34 eV (81%)"}, "vibrations": "calculated", "log10_prefactor_per_second_at_250_C": 12.6, "notes_on_the_results": {"doubts": ["A path with a saddle 0.73 eV lower was passed over, for its poorer product or its other stages."]}}, "other_reactions": [{"equation": "O–H* + Ru(EtCp)(NC₄H₄) → O–Ru(NC₄H₄)* + EtCpH", "doubts": ["Its rate, and any one energy for its whole equation, let the by-product leave as the product takes its settled form, which has more bonds to the face. No barrier to that was searched for, so the rate is an upper limit.", "Some of these results are doubtful; see the notes after them."], "r²SCAN+rVV10": {"reaction_energy_with_the_by_product_in_the_gas_eV": 1.74}, "notes_on_the_results": {"doubts": ["Another proposed path, which might be lower, came to nothing in DFT."]}}]}}, "inhibitor_on_the_clean_surfaces": {"TiN(100)": {"whole_molecule": {"held_by": "2 bonds between its O and the face's Ti and 1 bond between its C and the face's Ti", "shortest_distances_Å": {"its O to the face's Ti": 1.99, "its C to the face's Ti": 2.27}, "its_most_stretched_bond": "C–O, by 14%", "bader_charge_of_the_bound_molecule_e": -1.17, "binding_energy_eV": {"r²SCAN+rVV10": -2.19, "rev-vdW-DF2": -1.7, "optB88-vdW": -1.95, "spread": "0.49 eV (22%)"}, "vibrations": "calculated", "desorption": {"log10_prefactor_per_second_at_250_C": 19.9, "log10_rate_constant_per_second": {"r²SCAN+rVV10": [-0.6, 2.7], "rev-vdW-DF2": [0.3, 4.1, 6.6], "optB88-vdW": [-2.6, 1.8, 4.7]}}}, "fastest_reaction_by_r²SCAN+rVV10_at_250_C": {"equation": "Hacac → acac* + H*, by O–H scission, with the H going to the face's N", "doubts": ["Some of these results are doubtful; see the notes after them."], "sort": "scission of its O–H bond at the face's N", "lengths_at_its_top_Å": {"O–H, parting": 1.14, "H–N, forming": 1.37}, "bader_charge_of_the_gas's_atoms_at_its_end_e": -0.5, "vibrations": "calculated", "log10_prefactor_per_second_at_250_C": 14.4, "notes_on_the_results": {"doubts": ["By r²SCAN+rVV10 at 250 °C its H could return within a second, so its rate holds only if that H is carried off."]}}, "other_reactions": [{"equation": "Hacac → C₅H₇O₂* + H*, by C–H scission, with the H going to the face's N", "notes_on_the_results": {"doubts": ["At 250 °C its product mostly falls back."]}}]}, "SiO₂": {"whole_molecule": {"held_by": "1 hydrogen bond between its O and the face's H", "shortest_distances_Å": {"its O to the face's H": 1.67}, "bader_charge_of_the_bound_molecule_e": 0.05, "binding_energy_eV": {"r²SCAN+rVV10": -1.15, "rev-vdW-DF2": -1.07, "optB88-vdW": -1.32, "HSE06-D3(BJ)": -1.18, "ωB97M-V": -1.15, "spread": "0.25 eV (22%)"}, "vibrations": "calculated", "desorption": {"log10_prefactor_per_second_at_250_C": 18.1, "log10_rate_constant_per_second": {"r²SCAN+rVV10": [5.5, 7.9, 9.5], "rev-vdW-DF2": [6.5, 8.7, 10.2], "optB88-vdW": [3.5, 6.3, 8.2], "HSE06-D3(BJ)": [7.6, 9.3], "ωB97M-V": [5.5, 7.9, 9.6]}}}, "fastest_reaction_by_r²SCAN+rVV10_at_250_C": {"equation": "OH* + Hacac → acac* + H₂O", "doubts": ["Some of these results are doubtful; see the notes after them."], "sort": "condensation of its O–H with the face's O–H group", "lengths_at_its_top_Å": {"O–H, parting": 1.37, "Si–O, parting": 1.82, "H–O, forming": 1.07, "Si–O, forming": 1.77}, "desorption_barrier_of_the_by_product_eV": {"r²SCAN+rVV10": 0.53, "rev-vdW-DF2": 0.36, "optB88-vdW": 0.45, "HSE06-D3(BJ)": 0.33, "ωB97M-V": 0.49, "spread": "0.20 eV (38%)"}, "vibrations": "calculated", "log10_prefactor_per_second_at_250_C": 11.8, "notes_on_the_results": {"doubts": ["A stretch of its way has no located saddle, and a higher one may lie there."]}}, "other_reactions": [{"equation": "Hacac → acac* + H*, by O–H scission, opening one of the face's Si–O bonds", "notes_on_the_results": {"doubts": ["At 250 °C its product mostly falls back."]}}]}}, "inhibitor_layers": {"TiN(100)": {"form": "a layer of C₅H₇O₂ from Hacac, held by O–Ti bonds (Hacac → C₅H₇O₂* + ½ H₂)", "doubts": ["Some of these results are doubtful; see the notes after them."], "molecules_in_the_cell": 6, "molecules_per_nm2": 3.4, "height_Å": 5.0, "bonds_to_the_face": {"O–Ti": {"for_each_molecule": 2.0, "mean_Å": 1.98}}, "share_of_the_face_hidden_from_above": 0.95, "widest_opening_from_above_Å": 0.7, "widest_opening_with_one_missing_Å": 2.2, "energy_of_adding_the_first_eV": {"r²SCAN+rVV10": -2.22, "rev-vdW-DF2": -1.87, "optB88-vdW": -2.12, "spread": "0.35 eV (16%)"}, "loss_by_H₂": {"equation": "C₅H₇O₂* + H₂ → Hacac + H*", "note": "In r²SCAN+rVV10 its top is crossed far faster than this, and the rate is set by the escape of what leaves.", "reaction_energy_with_the_by_product_adsorbed_eV": {"r²SCAN+rVV10": 0.97, "rev-vdW-DF2": 1.17, "optB88-vdW": 1.17, "spread": "0.20 eV (21%)"}, "reaction_energy_with_the_by_product_in_the_gas_eV": {"r²SCAN+rVV10": 2.23, "rev-vdW-DF2": 1.91, "optB88-vdW": 2.25, "spread": "0.34 eV (15%)"}, "vibrations": "calculated", "log10_rate_per_molecule_per_second": {"r²SCAN+rVV10": [-16.7, -11.6, -8.1], "rev-vdW-DF2": [-12.9, -9.2, -7.2], "optB88-vdW": [-16.9, -11.8, -8.3], "spread": [4.0, 2.6, 1.1]}}, "notes_on_the_results": {"doubts": ["The program warned of the cell with 3 molecules (density in vacuum).", "The program warned of the cell with 4 molecules (density in vacuum).", "The program warned of the cell with 5 molecules (density in vacuum).", "The program warned of the cell with 7 molecules (density in vacuum).", "The program warned of the layer with a hole (density in vacuum)."]}}, "SiO₂": {"doubts": ["Some of these results are doubtful; see the notes after them."], "molecules_in_the_cell": 1, "molecules_per_nm2": 0.7, "height_Å": 4.3, "bonds_to_the_face": {"O–Si": {"for_each_molecule": 2.0, "mean_Å": 1.82}}, "hydrogen_bonds": {"the face's O–H to its O": {"for_each_molecule": 1.0, "mean_Å": 1.97}}, "share_of_the_face_hidden_from_above": 0.24, "widest_opening_from_above_Å": 8.0, "face's_protons_left_in_the_cell": {"O–H": 7}, "energy_of_adding_the_first_eV": {"r²SCAN+rVV10": -1.19, "rev-vdW-DF2": -1.0, "optB88-vdW": -1.19, "HSE06-D3(BJ)": -1.16, "ωB97M-V": -1.25, "spread": "0.25 eV (21%)"}, "notes_on_the_results": {"doubts": ["By r²SCAN+rVV10 this form wouldn't be taken up in 100 s at 100 Pa and then stay for a second, between 100 and 300 °C, so the layer may not form.", "The layer that we call full hides 24% of the face, not counting the face's own groups, and has an opening 8.0 Å wide. One more molecule can be added, and only our criterion on its energy stops the layer there."]}}}, "precursor_on_a_full_layer": {"TiN(100)": {"cell": "1.78 nm², with 244 atoms in the slab and its layer, 2×2 k-points and a cutoff of 540 eV", "not_searched": ["The clean face's reaction Ru(EtCp)(NC₄H₄) → Ru(NC₄H₄)* + EtCp* wasn't searched here.", "The clean face's reaction Ru(EtCp)(NC₄H₄) → C₁₁H₁₂NRu* + H*, by C–H scission, with the H going to the face's N wasn't searched here."], "whole_molecule": {"held_by": "no bond or hydrogen bond, going by distances", "shortest_distances_Å": {"its H to an inhibitor's C": 2.68}, "height_of_its_Ru_above_the_undisturbed_layer's_highest_heavy_atom_Å": 3.7, "bader_charge_of_the_bound_molecule_e": 0.0, "binding_energy_eV": {"r²SCAN+rVV10": -0.58, "rev-vdW-DF2": -0.5, "optB88-vdW": -0.73, "spread": "0.23 eV (40%)"}, "vibrations": "estimated", "desorption": {"log10_rate_constant_per_second": {"r²SCAN+rVV10": [12.4, "at once", "at once"], "rev-vdW-DF2": ["at once", "at once", "at once"], "optB88-vdW": [10.6, 12.0, 13.0]}}}}, "SiO₂": "It wasn't calculated, since this layer isn't shown to stay at any of these temperatures, by any of the methods."}, "precursor_on_a_layer_with_one_molecule_missing": {"TiN(100)": {"cell": "1.78 nm², with 230 atoms in the slab and its layer, 2×2 k-points and a cutoff of 540 eV", "whole_molecule": {"held_by": "no bond or hydrogen bond, going by distances", "shortest_distances_Å": {"its N to an inhibitor's H": 2.48}, "height_of_its_Ru_above_the_undisturbed_layer's_highest_heavy_atom_Å": 3.0, "bader_charge_of_the_bound_molecule_e": 0.0, "binding_energy_eV": {"r²SCAN+rVV10": -0.69, "rev-vdW-DF2": -0.58, "optB88-vdW": -0.84, "spread": "0.26 eV (38%)"}, "vibrations": "estimated", "desorption": {"log10_prefactor_per_second_at_250_C": 18.0, "log10_rate_constant_per_second": {"r²SCAN+rVV10": [11.1, 12.4, "at once"], "rev-vdW-DF2": [12.4, "at once", "at once"], "optB88-vdW": [9.3, 11.0, 12.1], "spread": [3.1, null, null]}}}, "reactions": "The clean face's reaction Ru(EtCp)(NC₄H₄) → Ru(NC₄H₄)* + EtCp* wasn't searched here. The clean face's reaction Ru(EtCp)(NC₄H₄) → C₁₁H₁₂NRu* + H*, by C–H scission, with the H going to the face's N wasn't searched here. The products of scission of one of its C–H bonds on the face's metal atoms didn't keep their bonds as DFT relaxed them. The products of scission of its Ru–NC₄H₄ bond didn't keep their bonds as DFT relaxed them. The products of an attack at the O that anchors the inhibitor, with a ligand going to the face's Ti didn't keep their bonds as DFT relaxed them."}, "SiO₂": "It wasn't calculated, since this layer isn't shown to stay at any of these temperatures, by any of the methods."}, "comparison": {"about": "These are calculated steps on ideal slabs, and no forecast of whether or where a film grows, even where the methods agree. A rule that we built on such steps called 22 of 50 published cases of selective deposition rightly (44%), where always saying “no selectivity” gets 25. What follows comes from the same states as the rates above. The precursor's uptake is how often an empty site gains it for at least a second. Where the bound molecule stays that long, every collision is assumed to count, less any that a calculated saddle before that state turns back. Otherwise it's the collisions times the chance of its likeliest reaction that leaves its central atom there. It has a range where a product can fall back or carry that atom off, or where the whole molecule, if it ignored its neighbours, would fill most sites but leaves within a second, as the further step that uses that state up takes a second or no time. Where r²SCAN+rVV10 has a by-product leave within that second, its calculated exit is the further step, and gives no range. By our own criterion the inhibitor stays where a lone molecule takes the layer's form within 100 s at 100 Pa, and then can't return to the gas within a second. A form that loses an H to a metal, or an acidic one to a bare metallic nitride's N or a metal's adsorbed O (whose hop to the metal is assumed), stays instead unless it's over 0.2 eV uphill in free energy, with that H adsorbed or gone as H₂ at 0.1 Pa, and always where we lack the H's energy. The layer is then taken to be complete, unless heat removes one of its molecules, or takes one over the top of a scission on a metal (other than a β hydrogen's), within a second, which may only thin it, and the precursor then has no rate. Nor has it where a form that wouldn't last crosses such a top, or loses one of two fragments other than H, sooner than it returns to the gas. Otherwise, where no form stays the surface is taken to be clean, though a few molecules may still break there, and where only another form does, whose layer wasn't calculated, the precursor has no rate. A layer is full by our own cut-off on what a further molecule gains, and a missing molecule's site is as it was before the inhibitor came. Further bonds, cross-links and reactions of a molecule's leftover ligands are left out, and only a few sorts of loss were searched. A form that has given off a by-product is assumed not to return, though on a hydroxylated oxide it might, by taking a neighbouring OH's proton.", "the_inhibitor's_fate": {"TiN(100)": {"note": "These leave out its decomposition, which has no calculated rate.", "r²SCAN+rVV10": ["stays unless it decomposes", "stays unless it decomposes", "stays unless it decomposes"], "rev-vdW-DF2": ["stays unless it decomposes", "stays unless it decomposes", "stays unless it decomposes"], "optB88-vdW": ["stays unless it decomposes", "stays unless it decomposes", "stays unless it decomposes"]}, "SiO₂": {"r²SCAN+rVV10": ["reacts too slowly to stay", "doesn't stay", "doesn't stay"], "rev-vdW-DF2": ["reacts too slowly to stay", "doesn't stay", "doesn't stay"], "optB88-vdW": ["reacts too slowly to stay", "doesn't stay", "doesn't stay"], "HSE06-D3(BJ)": ["reacts too slowly to stay", "doesn't stay", "doesn't stay"], "ωB97M-V": ["reacts too slowly to stay", "reacts too slowly to stay", "doesn't stay"]}}, "log10_of_the_precursor's_uptake_on_TiN(100)_over_that_on_SiO₂": {"without the inhibitor": {"r²SCAN+rVV10": ["0.0 to 5.6", 4.6, 3.6], "rev-vdW-DF2": ["-0.8 to 5.1", 3.3, 2.1], "optB88-vdW": [0.0, "0.0 to 1.6", 1.3], "spread": [5.6, 4.6, 2.3]}}, "at_250_C": {"the inhibitor": "By r²SCAN+rVV10, on TiN(100) the inhibitor stays unless it decomposes, and on SiO₂ it doesn't stay. On TiN(100) the layer's form lasts only if the H that it loses is carried off. On TiN(100) no rate is given for the layer's loss by heat. On SiO₂ the inhibitor would react in about 10^3.6 s, so a longer dose or a slightly lower barrier would leave some of it.", "without the inhibitor": "By r²SCAN+rVV10, on TiN(100) the precursor is taken up by reacting (Ru(EtCp)(NC₄H₄) → C₁₁H₁₂NRu* + H*, by C–H scission, on the face's metal atoms), at about 10^4 s⁻¹. On TiN(100) the uptake is that into a deep minimum on that path, from which the rest of the reaction can be far slower. On TiN(100) that holds only if the H that it loses doesn't return. On SiO₂ the precursor is taken up by reacting (O–H* + Ru(EtCp)(NC₄H₄) → O–Ru(EtCp)* + pyrrole), at about 10^0 s⁻¹. On SiO₂ part of that reaction's way has no calculated top, so the rate may be too high. On SiO₂ that reaction may have an easier way than the one that is given, so the rate may be too low. Its calculated uptake is at least tenfold faster on TiN(100) by r²SCAN+rVV10 and rev-vdW-DF2, but left undecided between the two by optB88-vdW. It's over 1 s⁻¹ on both by optB88-vdW."}}, "run_times": {"about": "Measured hours of all the calculations that this pair draws on, most of which other records share. A card is a GPU.", "programs": ["dft", "dft", "PET-MAD-S 1.6.0", "dft-python", "simple-dftd3 1.7"], "r²SCAN+rVV10": {"core_hours": 3726.4}, "rev-vdW-DF2": {"core_hours": 161.62}, "optB88-vdW": {"core_hours": 183.98}, "HSE06-D3(BJ)": {"core_hours": 24.46, "card_hours": 0.06}, "ωB97M-V": {"core_hours": 208.99, "card_hours": 0.12}, "searches, and other runs": {"core_hours": 908.12, "card_hours": 0.29}}}